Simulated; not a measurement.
{"formula": "Ba3Mg7In4", "space_group": "C2/m", "property": "orbital make-up of the electronic states", "method": {"name": "r²SCAN, with Löwdin's projections of the states", "program": "our DFT code", "known_error": "In our tests on 61 crystals, our DFT code and VASP agreed within 0.05 eV on a centre and 1 point on a share nine times in ten, but another choice of orbitals often changes a share by 10 to 60% of itself, and typically moves a centre by 0.1 eV, or by 0.3 for an early metal's d and 0.7 for a metal's p."}, "notes": ["Our DFT code projects the states on free atoms' orbitals, made orthogonal by Löwdin's method, and our own script averages over energy, so counts and shares are approximate.", "A shell's centre is the mean energy of the middle 80% of its filled states, over all its element's atoms, and its marks are the means around their 10% and 90% points. Its count includes its share of the bonds, so a formally empty shell has one too.", "Energies are from the Fermi level, and states are counted down to −17 eV. A shell may have gaps between its marks, so its centre is a mean and needn't be a level. Weight in a distant band can pull a mark far out, and the centre too.", "Densities of states are of both spins, and are converged to about 5%, except beside narrow peaks and in dips. Those at the Fermi level are averaged over about 0.1 eV, so beside a steep edge they take in its tail.", "The rest of the states lies in shells that aren't named, such as most elements' outer s, or in no orbital, as between the atoms. Most metals' empty p shells aren't projected on, so their neighbours' counts and shares take in part of that weight.", "The empty d shell of Ba is projected on for the shares, and not for the counts.", "The d shell of Ba is wide enough to take in part of the neighbours' states, so its weight at the Fermi level can be too high.", "These states are calculated without spin–orbit coupling, which would split Ba 5p and In 5p."], "structure": {"cell": {"a": 18.562, "b": 5.113, "c": 10.594, "beta": 124.24}, "sites": [["Ba", "2a", 0, 0, 0], ["Ba", "4i", 0.295, 0, 0.2936], ["Mg", "2c", 0, 0, 0.5], ["Mg", "4i", 0.1516, 0, 0.4245], ["Mg", "4i", 0.3309, 0, 0.9815], ["Mg", "4i", 0.4988, 0, 0.6894], ["In", "4i", 0.1269, 0, 0.8384], ["In", "4i", 0.3455, 0, 0.7134]], "relaxed_in": "r²SCAN", "starting_structure": "a calculated one from the Alexandria database"}, "values": {"filled_shells": {"Ba 5p": {"electrons_per_atom": 6.0, "centre_eV": -13.76, "lower_mark_eV": -13.9, "upper_mark_eV": -13.6}, "In 5s": {"electrons_per_atom": 1.7, "centre_eV": -5.37, "lower_mark_eV": -6.4, "upper_mark_eV": -2.4}, "In 5p": {"electrons_per_atom": 3.6, "centre_eV": -1.47, "lower_mark_eV": -3.6, "upper_mark_eV": -0.3}}, "states_at_the_fermi_level_per_eV_per_atom": 0.53, "mean_states_per_eV_per_atom_in_ranges_from_the_fermi_level": {"−1.5 to 0 eV": 0.58, "−0.3 to 0 eV": 0.61, "0 to 0.3 eV": 0.5, "0 to 1.5 eV": 0.41}, "shares_at_the_fermi_level_percent": {"In 5p": 46, "Ba 5d": 32, "In 5s": 2, "the rest": 20}, "states_at_the_fermi_level_per_eV_per_atom_of_its_element": {"Ba 5d": 0.79, "In 5s": 0.035, "In 5p": 0.85}}, "ground_state": {"method": "r²SCAN", "program": "our DFT code", "energy_above_hull_meV_per_atom": 33, "magnetic_order": "none"}, "notes_on_the_results": {"notes": ["Within 1.5 eV of the Fermi level the density of states, per eV and atom and averaged over about 0.1 eV, is highest (0.72) at −0.30 eV. It stays above half of that from −1.68 to +0.42 eV, which reaches beyond those 1.5 eV. Within 1.5 eV of the Fermi level it is lowest (0.34) at +0.95 eV."]}, "run_times": {"this_property": ["Our DFT code, r²SCAN single point with density of states, 2 runs (14 atoms, 8×8×8 k-mesh, 14×14×14 k-mesh for the density of states): 2.0 to 3.1 min each on 16 vCPUs (AMD EPYC).", "Of these, the runs added for the analysis of the shells (methods run: r²SCAN) used 49 vCPU-minutes.", "Of these, the runs added for the analysis of the Fermi level (methods run: r²SCAN) used 32 vCPU-minutes.", "A calculation may also rest on runs that weren't added for it."]}}